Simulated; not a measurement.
{"step": "cyclo[CH2CHCHCHCHCH]* → C6H6* + H*", "abbreviations": {"C6H6": "benzene, C6H6"}, "face": "Ti₅Si₃(0001)", "about": "Part of a network of reactions for the thermal atomic layer deposition of Ti5Si3 on itself. The slab was cut from the crystal at rev-vdW-DF2's lattice (a = 7.444, c = 5.105 Å), and is 7.7 Å thick, with its lowest 53% of atoms held and Si and Ti outermost. In rev-vdW-DF2 it had the lowest surface energy of 13 endings of 3 low-index faces that aren't polar, each in its smallest cell, at chemical potentials midway between those of the film's equilibria with its two neighbouring solids. It's a magnet in rev-vdW-DF2, with up to 0.3 μB on an atom, and the learned potentials that proposed its structures take no spin. In rev-vdW-DF2's tests of this slab with Cl, CO and an adatom, a finer k-mesh than the energies' moved an energy of adsorption by up to 0.005 eV (0.2%), and more held layers by 0.08 eV (3.8%), where the percentages are of those energies' mean size. The moments lie in the slab's held underside, and the calculated crystal has none. They vary by a few μB a cell with the method and the k-mesh, at little cost in energy. r²SCAN+rVV10 would make the clean slab a stronger magnet, and 10 meV an atom lower than without spin, but that state isn't used.", "method": "Plane-wave PAW DFT in our DFT code. rev-vdW-DF2 made the structures and vibrations, from starts that learned potentials proposed, and r²SCAN+rVV10, optB88-vdW and RPBE are single points on those structures. optB88-vdW is close kin to rev-vdW-DF2, so their agreement shows little, and RPBE has no dispersion, so it binds large fragments too weakly. A star marks what is adsorbed. Each fragment is alone in its cell on a clean face, where a film that grows is crowded and rough. Energies are electronic, with no zero-point energy unless they say so. The slab is Ti54Si36, with its lowest 48 atoms held, in a cell of 1.44 nm² by 25 Å, with a dipole correction. Its k-mesh is 2×2 shifted for structures and 3×3 shifted for energies, which are extrapolated from a Gaussian smearing of 0.2 eV. Each energy had a search for lower electronic states. rev-vdW-DF2's also tested for a magnet, and the other methods have spin only where it found one. Wavenumbers are with the slab held still, so by the reduced mass the stretch of a bond to one of its atoms is too low, by up to about half where that atom is much the lighter. Reactants and products are each at their lowest found, and apart, from runs that aren't among those timed here. Atoms count as bonded within 1.22 times the sum of their covalent radii plus 0.1 Å, and hollows of different stacking aren't told apart.", "search": "The learned potential PET-MAD began 18 scans and 40 guesses with the bonds half made, and refined the lowest, which it also tried at 24 other places. Another learned potential climbed from 32 copies of the lowest tops. DFT tried 4 of the lowest paths, and a lower one may exist. Moves between sites and conformers are taken to be faster than the step. One calculator jumped between all these structures, which is the likely cause of any warning on its trajectory's energy.", "known_errors": ["Against 15 barriers of small molecules on Ru, Rh, Ir and NiAl, derived from measurements (three are those of functionals that match molecular beams, one of them RPBE), the mean absolute error was 0.41 eV (46% of the mean size) in rev-vdW-DF2, 0.50 (55%) in r²SCAN+rVV10, 0.35 (39%) in optB88-vdW and 0.16 (18%) in RPBE. On average rev-vdW-DF2 put the 7 from the gas 0.56 eV (77%) too low, the 5 splittings on the surface 0.29 eV (31%) too low and the 3 recombinations 0.28 eV (22%) too high. In rev-vdW-DF2, 29 differences between them of over 0.2 eV (0.87 on average) were 58% off, and 86% had the right sign. So rev-vdW-DF2 missed our pass mark (0.2 eV and 25%, with differences under 50% off and 85% right in sign). RPBE met it. Trends between faces are barely tested. No measured case had a halogen, a precursor or a large ligand, or was on Mo or a silicide.", "A random 162 steps were searched again on PET-MAD alone, about three times as hard and from another seed. In rev-vdW-DF2 its top was over 0.1 eV lower (about 14% of a typical barrier) in 24, and that much higher in 11. Only 10 of the lower ones were converged saddles that lead to the products, and those were at most 0.5 eV lower.", "As a test of the program alone, VASP made r²SCAN+rVV10 single points on the same structures for 1099 steps of smaller fragments without spin. Its barriers differed from our DFT code's by a mean 0.004 eV (0.6% of their mean size), and by at most 0.03."], "outcome": "The top is a saddle that was converged on DFT's forces, with a negative curvature along its mode. DFT relaxations from its two sides gave the structures before and after it. Those could stop at 0.05 eV/Å, so either may be a shelf and no true minimum.", "top_above_the_reactants_eV": {"rev-vdW-DF2": 0.62, "r²SCAN+rVV10": 0.67, "optB88-vdW": 0.61, "RPBE": 0.62, "range": "0.06 eV, 10% of their mean size (0.06 eV without RPBE)"}, "reaction_energy_eV": {"rev-vdW-DF2": -1.25, "r²SCAN+rVV10": -1.35, "optB88-vdW": -1.3, "RPBE": -1.25, "range": "0.10 eV, 8% of their mean size (0.10 eV without RPBE)", "signs": "agree"}, "rates": {"about": "By transition-state theory, at kT/h over the highest in free energy of the top and the two sides, with no tunnelling, diffusion or count of equivalent paths. Where two fragments meet, a constant is per site, and is to be multiplied by both coverages. The adsorbate's atoms vibrate harmonically on a rigid slab, with imaginary modes and those under 50 cm⁻¹ raised to that, which understates the entropy of what is loosely bound.", "°C": [200, 300, 400], "forward": {"rev-vdW-DF2_zero_point_change_to_the_top_eV": -0.17, "rev-vdW-DF2_prefactor_over_the_top_at_300_°C_per_s": "1.4e+13", "log10_rate_constant_per_s": {"rev-vdW-DF2": [8.3, 9.2, 9.9], "r²SCAN+rVV10": [7.7, 8.7, 9.5], "optB88-vdW": [8.3, 9.3, 9.9], "RPBE": [8.3, 9.2, 9.9], "range": [0.6, 0.6, 0.4], "range_without_RPBE": [0.6, 0.6, 0.4]}}, "backward": {"rev-vdW-DF2_zero_point_change_to_the_top_eV": -0.06, "rev-vdW-DF2_prefactor_over_the_top_at_300_°C_per_s": "7.2e+12", "log10_rate_constant_per_s": {"rev-vdW-DF2": [-6.5, -3.1, -0.7], "r²SCAN+rVV10": [-8.2, -4.4, -1.8], "optB88-vdW": [-7.0, -3.5, -1.0], "RPBE": [-6.4, -3.0, -0.6], "range": [1.8, 1.4, 1.2], "range_without_RPBE": [1.7, 1.3, 1.1]}}}, "in_rev-vdW-DF2": {"apart": {"cyclo[CH2CHCHCHCHCH]*": "C to 1 Ti (×3); C to 2 Ti (×2); H to 1 Ti", "C6H6*": "C to 1 Ti (×3); C to 2 Ti (×3)", "H*": "H to 3 Ti"}, "along_the_path": {"before": {"eV_against_the_top_on_the_structures_mesh": -0.61, "parting_C7–H9_Å": 1.15, "bonded": "C to 1 Ti (×3); C to 2 Ti (×2); H to 1 Ti"}, "top": {"eV_against_the_top_on_the_structures_mesh": 0.0, "parting_C7–H9_Å": 1.75, "bonded": "C to 1 Ti (×3); C to 2 Ti (×2); H to 1 Si and 1 Ti"}, "after": {"eV_against_the_top_on_the_structures_mesh": -0.62, "parting_C7–H9_Å": 2.71, "bonded": "C to 2 Ti (×3); C to 1 Ti (×3); H to 1 Si and 2 Ti"}}, "at_the_top": {"bonds_to_the_slab_Å": {"C3–Ti(s)": [2.18], "C5–Ti(s)": [2.53, 2.53], "C7–Ti(s)": [2.22], "H9–Si(s)": [1.82], "H9–Ti(s)": [1.83], "C10–Ti(s)": [2.53, 2.54], "C12–Ti(s)": [2.18]}, "own_bonds_Å": {"C1–C3": 1.42, "C3–C5": 1.46, "C5–C7": 1.47, "C7–C10": 1.47, "C1–C12": 1.42, "C10–C12": 1.46}, "bader_charge_e": "not given, as its basins were doubtful", "work_function_eV": {"clean": 4.54, "with_it": 4.1}, "d_band_centre_of_the_bonded_atoms_when_clean_eV": 0.95, "moment_of_the_cell_μB": {"clean": 2.07, "with_it": 2.61}, "largest_move_of_a_slab_atom_Å": 0.29, "wavenumbers_cm-1": "702i 116 149 158 233 254 266 440 449 507 517 547 613 631 675 838 870 887 893 936 944 978 1015 1081 1087 1119 1248 1272 1325 1343 1371 1420 1455 3010 3035 3037 3058 3060 3084", "structure_Å": "C1 0.00 0.00 2.16; H2 -0.90 -0.52 2.49; C3 1.22 -0.73 2.11; H4 1.26 -1.75 2.51; C5 2.47 -0.01 1.88; H6 3.36 -0.53 2.23; C7 2.50 1.45 2.07; H8 3.17 1.83 2.85; H9 3.77 2.18 1.11; C10 1.23 2.14 1.88; H11 1.22 3.18 2.23; C12 -0.03 1.42 2.11; H13 -0.89 1.96 2.51; Ti(s) 1.19 -1.03 -0.05; Ti(s) 2.62 1.51 -0.15; Si(s) 5.06 2.92 0.06; Ti(s) -0.30 1.54 -0.05"}}, "doubts": ["Some of these results are doubtful; see the notes after them."], "notes_on_the_results": {"doubts": ["cyclo[CH2CHCHCHCHCH]* has no spin in r²SCAN+rVV10, which would make the slab a stronger magnet. Its energy includes rev-vdW-DF2's change with spin less the clean slab's, of -0.01 eV.", "cyclo[CH2CHCHCHCHCH]* had the program's warning on its electronic state: unconfirmed state.", "C6H6* has no spin in r²SCAN+rVV10, which would make the slab a stronger magnet. Its energy includes rev-vdW-DF2's change with spin less the clean slab's, of -0.01 eV.", "C6H6* had the program's warning on its electronic state: unconfirmed state.", "H* has no spin in r²SCAN+rVV10, which would make the slab a stronger magnet. Its energy includes rev-vdW-DF2's change with spin less the clean slab's, of -0.03 eV.", "H* had the program's warning on its electronic state: changed order, unconfirmed state.", "The top has no spin in r²SCAN+rVV10, which would make the slab a stronger magnet. Its energy includes rev-vdW-DF2's change with spin less the clean slab's, of -0.02 eV.", "The top had the program's warning on its electronic state: unconfirmed state."]}, "run_times": ["a search for a fragment's poses with the learned potential PET-MAD (103 atoms): 890 s on 16 vCPUs (AMD EPYC).", "a search for a step's saddles with the learned potential PET-MAD (103 atoms): 1,162 s on 16 vCPUs (AMD EPYC).", "rev-vdW-DF2 search for a saddle and its ends in our DFT code, with the learned potential PET-MAD choosing the steps, 2 runs (103 atoms): 2,102 to 2,765 s each on 16 vCPUs (AMD EPYC, Intel Xeon).", "rev-vdW-DF2 relaxation of a slab in our DFT code (90 atoms): 360 s on 16 vCPUs (AMD EPYC).", "rev-vdW-DF2 single point on a slab in our DFT code, with a search for lower electronic states, 4 runs (90 to 103 atoms): 38 to 9,352 s each on 16 vCPUs (AMD EPYC, Intel Xeon).", "r²SCAN+rVV10 single point on a slab in our DFT code, with a search for lower electronic states, 2 runs (90 to 103 atoms): 334 to 603 s each on 16 vCPUs (Intel Xeon).", "optB88-vdW single point on a slab in our DFT code, with a search for lower electronic states (90 atoms): 889 s on 16 vCPUs (AMD EPYC).", "RPBE single point on a slab in our DFT code, with a search for lower electronic states (90 atoms): 1,175 s on 16 vCPUs (AMD EPYC).", "searches for saddles and their ends with a learned potential, and not DFT (103 atoms): 30 s on one shared H100.", "rev-vdW-DF2 single point on a slab in our DFT code, with a search for lower electronic states (103 atoms): 811 s on 32 vCPUs (AMD EPYC).", "optB88-vdW single point on a slab in our DFT code, with a search for lower electronic states (103 atoms): 427 s on 32 vCPUs (AMD EPYC).", "RPBE single point on a slab in our DFT code, with a search for lower electronic states (103 atoms): 708 s on 32 vCPUs (AMD EPYC).", "rev-vdW-DF2 force constants of an adsorbate by finite differences in our DFT code, 3 runs (103 atoms): 999 to 1,815 s each on 16 vCPUs (AMD EPYC)."]}